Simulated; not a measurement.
{"formula": "CaSc4Ag5", "space_group": "P4/mmm", "property": "Bader charges", "method": {"name": "r²SCAN, with Bader's analysis of the density", "program": "our DFT code", "known_error": "In our tests on over 100 crystals, our DFT code's and VASP's mean charges of an element differed by 0.01 e in the median, and by about 0.3 e at most, in perchlorates, where our DFT code's match a calculation with all the electrons."}, "notes": ["Sites are numbered by element in the order of the structure's list, and are given only where an element's atoms differ by 0.05 e or more.", "A Bader charge is not an oxidation state: in a salt it's usually smaller, and in an alloy it also counts how the atoms share the space.", "Our own script averages the atoms' charges, and gives any maximum of the density on a bond between two like atoms of a non-metal or metalloid to those atoms.", "Electrons between the atoms, as in an electride, count as an atom's unless the density has a maximum there."], "structure": {"cell": {"a": 3.455, "c": 17.434}, "sites": [["Ca", "1a", 0, 0, 0], ["Sc", "2g", 0, 0, 0.2096], ["Sc", "2g", 0, 0, 0.4031], ["Ag", "1d", 0.5, 0.5, 0.5], ["Ag", "2h", 0.5, 0.5, 0.1203], ["Ag", "2h", 0.5, 0.5, 0.3063]], "relaxed_in": "r²SCAN", "starting_structure": "a calculated one from the Alexandria database"}, "values": {"mean_charges_e": {"Ca": 1.32, "Sc": 1.55, "Ag": -1.5}, "charges_of_unlike_sites_e": {"Ag1": -1.54, "Ag2": -1.46, "Ag3": -1.52}, "mean_basin_volumes_Å3": {"Ca": 15.0, "Sc": 12.2, "Ag": 28.9}}, "ground_state": {"method": "r²SCAN", "program": "our DFT code", "energy_above_hull_meV_per_atom": 11, "magnetic_order": "none"}, "run_times": {"this_property": ["Our DFT code, r²SCAN single point with Bader charges (10 atoms, 392 k-points): 29 s on 4 vCPUs (AMD EPYC)."]}}